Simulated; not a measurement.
{"formula": "Ta4SiB", "space_group": "P4/mcc", "property": "plasma frequency and Fermi velocity", "method": {"name": "r²SCAN", "program": "The DFT code and BoltzTraP2 26.3.1", "known_error": "In our tests on 28 metals, its plasma frequencies missed the measured ones by 13% in the median and were mostly too high, most of all in the magnets Fe and FeSn, at 1.7 and 2.6 times the measured."}, "notes": ["BoltzTraP2 interpolated the bands from 744 irreducible k-points. The sums over the Fermi surface are at 300 K, without spin–orbit coupling. The plasma frequency is Drude's, unscreened. All electrons are taken to have one mean free path λ, which isn't calculated. Correlations that make electrons heavier are left out."], "structure": {"cell": {"a": 5.971, "c": 4.973}, "sites": [["Ta", "8m", 0.1802, 0.3517, 0], ["Si", "2a", 0, 0, 0.25], ["B", "2c", 0.5, 0.5, 0.25]], "relaxed_in": "r²SCAN", "starting_structure": "a calculated one, made by putting other elements into a structure from the Materials Project or the Crystallography Open Database and relaxing it with the learned potential PET-OMat"}, "values": {"plasma_frequency_eV": 3.79, "rms_fermi_velocity_1e5_m_per_s": 4.9, "resistivity_times_mean_free_path_1e-16_ohm_m2": 17.3, "lowest_plasma_frequency_eV": 2.99, "highest_plasma_frequency_eV": 5.02, "resistivity_times_mean_free_path_along_best_axis_1e-16_ohm_m2": 10.2, "resistivity_times_mean_free_path_along_worst_axis_1e-16_ohm_m2": 26.5}, "ground_state": {"method": "r²SCAN", "program": "dft", "energy_above_hull_meV_per_atom": 13, "magnetic_order": "none"}, "notes_on_the_results": {"notes": ["The plasma frequency is 2.99 eV in the ab plane and 5.02 along c, with a root mean square of 3.79. On their own k-mesh, these sums have 0.34 states per eV and atom at the Fermi level.", "The resistivity times λ is 26.5 × 10⁻¹⁶ Ω m² in the ab plane and 10.2 along c, with a harmonic mean of 17.3."]}, "run_times": {"this_property": ["r²SCAN single point with band energies (12 atoms, 250 k-points, bands at 54 k-points): 13 s on 4 vCPUs (AMD EPYC).", "r²SCAN single point with band energies, 6 runs (12 atoms, 250 k-points): from 10 s (bands at 120 k-points) to 20 s (bands at 744 k-points) on 16 vCPUs (AMD EPYC), summing to 85 s.", "BoltzTraP2, band interpolation and Boltzmann transport, 4 runs (12 atoms, 6 bands): from 3 s (54 irreducible k-points) to 9 s (744 irreducible k-points) on 4 vCPUs (AMD EPYC), summing to 20 s.", "Together these used 25 vCPU-minutes."]}}